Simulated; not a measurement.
{"formula": "Cu2Sn3", "space_group": "R-3c", "property": "plasma frequency and Fermi velocity", "method": {"name": "r²SCAN", "program": "The DFT code and BoltzTraP2 26.3.1", "known_error": "In our tests on 28 metals, its plasma frequencies missed the measured ones by 13% in the median and were mostly too high, most of all in the magnets Fe and FeSn, at 1.7 and 2.6 times the measured."}, "notes": ["BoltzTraP2 interpolated the bands from 2045 irreducible k-points. The sums over the Fermi surface are at 300 K, without spin–orbit coupling. The plasma frequency is Drude's, unscreened. All electrons are taken to have one mean free path λ, which isn't calculated. Correlations that make electrons heavier are left out.", "The remaining notes are on the crystal's structure and ground state.", "r²SCAN puts grey tin, the reference for Sn, about 0.1 eV per atom too far below white tin, the metal (against the real difference in Mehl et al., arXiv:2010.07168). So a metal's formation energy can be about 0.1 eV too high for each Sn atom, as our fit to measured intermetallics also finds, with a wide scatter. That changes its energy above the hull only where elemental Sn is a competing phase."], "values": {"plasma_frequency_eV": 5.95, "rms_fermi_velocity_1e5_m_per_s": 8.67, "resistivity_times_mean_free_path_1e-16_ohm_m2": 12.9, "lowest_plasma_frequency_eV": 5.87, "highest_plasma_frequency_eV": 5.99, "resistivity_times_mean_free_path_along_best_axis_1e-16_ohm_m2": 12.6, "resistivity_times_mean_free_path_along_worst_axis_1e-16_ohm_m2": 13.5}, "structure": {"cell": {"a": 6.84, "c": 15.57}, "sites": [["Cu", "12c", 0, 0, 0.1698], ["Sn", "18e", 0.3508, 0, 0.25]], "relaxed_in": "r²SCAN", "starting_structure": "a calculated one from the Alexandria database"}, "ground_state": {"method": "r²SCAN", "program": "dft", "energy_above_hull_meV_per_atom": 105, "magnetic_order": "none"}, "notes_on_the_results": {"notes": ["The plasma frequency is 5.99 eV in the ab plane and 5.87 along c, with a root mean square of 5.95. On their own k-mesh, these sums have 0.38 states per eV and atom at the Fermi level.", "The resistivity times λ is 12.6 × 10⁻¹⁶ Ω m² in the ab plane and 13.5 along c, with a harmonic mean of 12.9.", "The remaining notes are on the crystal's structure and ground state.", "Another structure of this formula, one from Alexandria in space group P6_3/mmc, lies 32 meV per atom below the crystal."]}, "run_times": {"this_property": ["r²SCAN single point with band energies (10 atoms, 6×6×6 k-mesh, bands at 44 k-points): 24 s on 4 vCPUs (Intel Xeon).", "r²SCAN single point with band energies, 9 runs (10 atoms, 6×6×6 k-mesh): from 11 s (bands at 116 k-points) to 42 s (bands at 320 k-points) on 16 vCPUs (Intel Xeon), summing to 4.3 min.", "BoltzTraP2, band interpolation and Boltzmann transport, 5 runs (10 atoms): from 5 s (5 bands, 44 irreducible k-points) to 21 s (6 bands, 2,045 irreducible k-points) on 4 vCPUs (AMD EPYC), summing to 53 s.", "Together these used 74 vCPU-minutes."]}}